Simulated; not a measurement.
{"formula": "Ni5Pt2", "space_group": "C2/c", "property": "band gap", "method": {"name": "HSE06, without phonons or spin–orbit coupling", "program": "dft", "known_error": "In our tests HSE06 closed several narrow gaps, of up to 0.3 eV, and an optical one of 0.75 eV. A zero can also be false where the real crystal has a lower symmetry."}, "notes": ["The remaining notes are on the crystal's structure and ground state.", "r²SCAN can give a metal moments that are too large, or that the real one lacks, and can choose the wrong order."], "values": {"band_gap_eV": 0.0}, "structure": {"cell": {"a": 11.55, "b": 4.4, "c": 6.69, "beta": 92.36}, "sites": [["Ni", "4e", 0, 0.1723, 0.25], ["Ni", "8f", 0.1496, 0.169, 0.9605], ["Ni", "8f", 0.2156, 0.3291, 0.315], ["Pt", "8f", 0.0779, 0.3231, 0.6042]], "relaxed_in": "r²SCAN", "starting_structure": "a calculated one from the Alexandria database"}, "ground_state": {"method": "r²SCAN", "program": "dft", "energy_above_hull_meV_per_atom": 54, "band_gap_eV": 0.0, "band_gap_with_spin_orbit_eV": 0.0, "magnetic_order": "ferromagnetic"}, "notes_on_the_results": {"notes": ["Neither spin has a gap at the Fermi level in HSE06.", "The remaining notes are on the crystal's structure and ground state.", "Another structure of this formula, one from Alexandria in space group C2/m, lies 37 meV per atom below the crystal."]}, "run_times": {"this_property": ["HSE06 single point with band energies (14 atoms, 96 k-points, bands at 14 k-points, spin-polarised): 3.6 min on 16 vCPUs (AMD EPYC).", "HSE06 single point (14 atoms, 96 k-points, spin-polarised): 2.6 min on 16 vCPUs (AMD EPYC).", "Together these used 1.7 vCPU-hours."]}}